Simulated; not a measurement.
{"material": "amorphous Ge₄₂Sb₁₉Se₃₉", "family": "selector and phase-change alloys", "design": {"base": "Ge", "second": "Se", "second_percent": 39, "third": "Sb", "third_percent": 19, "fourth": null, "fourth_percent": 0}, "nominal_atomic_percent": {"Ge": 42.0, "Sb": 19.0, "Se": 39.0}, "method": "One cell of this glass, which learned potentials quenched from the melt and DFT then relaxed. One cell's values scatter about the glass's. The melts were cooled under a load, which was chosen to bring six trial glasses near their measured densities. So fast a quench leaves more disorder than a real glass has, and the composition may really crystallise or unmix. VASP then calculated the cells in r²SCAN+rVV10 at one k-point, without spin. A cell counts as relaxed if no force is over 0.15 eV/Å. A learned potential proposes how the ions follow a strain or a field, and directions in which it slides are pinned. That can leave one cell's modulus a fifth too high. The moduli are Voigt's averages, an upper bound. Neighbours are counted within 0.4 Å of the sum of their covalent radii but not across four-membered rings, and their means are over the atoms. The mean bond length averages each kind of bond's median. The formation energy is from the elements' crystals and molecules, whose runs had their own cutoff and k-meshes, with no correction. The electrons' responses are plain r²SCAN's. The spectrum is of independent electrons on a finer mesh, with the empty bands raised by HSE06's shift. Tauc's line is fitted where α is 100,000 to 400,000 per cm. The index is at 1550 nm, from that spectrum alone. The index leaves out the defects' absorption, below the Tauc gap or under 0.25 eV in r²SCAN. A nearly gapless cell's index can be a fifth from the others'.", "check_against_measurements": {"summary": "Against measurements on chalcogenide films and glasses, this method's mean error, and its root-mean-square error in a change, were: density 3% low and 4% (32 cases, and 1 with no value); Young's modulus 14% low and 20% (32 cases); index 7% high and 11% (18 cases); dielectric constant κ 4% high and 24% (8 cases, and 2 with no value); Tauc gap 22% low and 29% (27 cases). Over amorphous materials of all sorts, they were 1% high and 2% for 50 bond lengths, and 1% high and 13% for 53 coordination numbers. Between like materials the Tauc gap did no better than predicting no change. There were too few cases to judge dielectric constant κ. No formation energy or thermal conductivity was compared.", "properties": {"density": {"bar": "met", "least_change_taken_as_resolved": "10%"}, "Young's modulus": {"bar": "missed, with an error in a change of 20%, against a bar of 13% and 44% for predicting no change", "least_change_taken_as_resolved": "22%"}, "refractive index": {"bar": "missed, with an error in a change of 11%, against a bar of 3.5% and 22% for predicting no change", "least_change_taken_as_resolved": "13%"}, "mean bond length": {"bar": "missed, with an error in a change of 2.7% among films, against a bar of 2% and 22% for predicting no change", "least_change_taken_as_resolved": "4%"}, "mean coordination number": {"bar": "missed, with an error in a change of 13% (15% among films), against a bar of 10% and 69% for predicting no change", "least_change_taken_as_resolved": "17%"}}, "failed": {"Tauc gap, between like materials": "an error in a change of 29%, against a bar of 9% and 24% for predicting no change"}}, "atoms_in_the_cell": {"Ge": 43, "Sb": 20, "Se": 40}, "density_g_per_cm3": 5.051, "youngs_modulus_gpa": 30.159, "mean_coordination": 3.01, "mean_bond_length_angstrom": 2.553, "formation_energy_ev_per_atom": -0.055, "bulk_modulus_gpa": 21.352, "shear_modulus_gpa": 11.924, "failures": [], "structure_from_the_learned_potential": {"cubic_cell_side_angstrom": 14.264, "positions_angstrom": {"Ge": [[14.103, 2.544, 1.131], [3.849, 12.894, 7.042], [1.335, 13.803, 13.553], [12.699, 3.9, 8.721], [5.576, 6.731, 2.85], [1.446, 2.465, 8.223], [9.008, 8.288, 2.8], [6.856, 3.683, 0.825], [9.121, 3.006, 10.03], [7.289, 10.067, 2.071], [11.141, 9.488, 11.089], [7.207, 2.483, 7.285], [12.585, 10.322, 9.266], [13.887, 14.045, 4.995], [6.331, 12.936, 7.382], [8.894, 10.107, 7.995], [9.304, 13.92, 4.905], [5.125, 7.681, 8.734], [10.94, 9.799, 0.417], [11.103, 4.938, 6.874], [10.988, 0.499, 2.019], [6.894, 0.151, 1.912], [12.018, 1.442, 8.164], [3.736, 3.527, 7.895], [7.104, 10.825, 6.424], [1.745, 8.625, 0.456], [4.249, 11.428, 0.123], [14.138, 10.123, 14.066], [5.235, 9.135, 3.016], [2.3, 5.176, 1.782], [3.194, 10.035, 1.924], [13.316, 2.254, 4.861], [5.215, 9.487, 5.478], [5.765, 5.852, 0.584], [8.296, 0.252, 7.148], [13.672, 9.648, 5.618], [7.862, 2.653, 13.11], [3.144, 10.831, 5.797], [9.306, 6.011, 13.94], [14.238, 6.218, 6.131], [0.263, 11.877, 12.413], [13.512, 0.854, 10.805], [12.23, 2.664, 12.192]], "Sb": [[1.164, 7.901, 4.224], [9.999, 14.136, 9.184], [4.035, 3.216, 5.215], [9.666, 13.856, 12.819], [7.81, 9.386, 10.357], [10.576, 9.7, 4.426], [1.782, 11.583, 3.611], [1.055, 7.787, 10.841], [3.49, 5.828, 4.098], [3.351, 7.979, 12.665], [9.874, 8.03, 6.674], [7.912, 6.119, 3.965], [10.995, 11.833, 7.687], [8.349, 11.504, 4.205], [2.478, 7.232, 8.378], [12.582, 8.151, 7.672], [4.491, 13.301, 10.957], [3.244, 14.105, 3.362], [0.913, 10.658, 10.112], [0.176, 6.807, 1.72]], "Se": [[2.099, 2.807, 1.664], [1.416, 1.248, 11.939], [2.716, 13.323, 9.104], [6.605, 3.143, 5.109], [10.249, 2.196, 13.695], [6.666, 11.362, 0.137], [11.132, 2.469, 5.991], [12.676, 3.384, 2.829], [3.661, 10.942, 12.075], [12.508, 8.615, 12.951], [5.448, 2.259, 1.958], [13.493, 4.08, 13.653], [7.111, 0.464, 12.756], [8.823, 1.315, 3.278], [11.564, 13.353, 4.158], [13.564, 14.018, 7.411], [9.76, 7.583, 10.705], [0.51, 4.123, 9.827], [13.949, 0.166, 0.982], [0.733, 3.645, 5.965], [5.352, 1.932, 8.674], [7.545, 4.219, 11.432], [12.172, 5.936, 4.877], [8.457, 4.342, 8.062], [11.252, 4.367, 10.712], [2.75, 0.393, 5.917], [3.609, 13.766, 0.185], [5.505, 7.265, 6.321], [12.939, 10.492, 1.783], [7.191, 7.369, 13.76], [6.539, 12.299, 9.723], [1.436, 9.824, 7.149], [4.257, 5.398, 9.416], [9.388, 10.889, 11.936], [10.663, 7.401, 1.339], [3.579, 5.446, 13.89], [12.529, 13.066, 11.847], [8.805, 4.6, 1.898], [5.636, 13.247, 3.827], [9.849, 12.83, 0.905]]}}, "structure_relaxed_by_dft": {"cubic_cell_side_angstrom": 14.204, "positions_angstrom": {"Ge": [[14.018, 2.565, 1.09], [3.786, 12.787, 7.079], [1.399, 13.783, 13.508], [12.625, 3.919, 8.653], [5.601, 6.579, 2.885], [1.367, 2.421, 8.033], [8.976, 8.278, 2.715], [6.859, 3.687, 0.839], [9.149, 3.004, 10.104], [7.246, 10.043, 2.122], [11.105, 9.528, 11.073], [7.114, 2.469, 7.345], [12.498, 10.299, 9.175], [13.756, 13.975, 4.854], [6.269, 12.889, 7.364], [8.865, 10.096, 7.992], [9.288, 13.904, 4.901], [5.128, 7.627, 8.808], [10.933, 9.89, 0.382], [11.0, 4.981, 6.81], [10.93, 0.508, 1.984], [6.866, 0.218, 1.917], [11.962, 1.444, 8.088], [3.679, 3.478, 7.706], [7.069, 10.787, 6.416], [1.709, 8.541, 0.52], [4.245, 11.324, 0.165], [14.15, 10.161, 14.09], [5.246, 9.001, 3.056], [2.292, 5.197, 1.92], [3.216, 9.91, 1.966], [13.204, 2.249, 4.75], [5.242, 9.361, 5.512], [5.742, 5.839, 0.559], [8.226, 0.274, 7.144], [13.515, 9.69, 5.653], [7.871, 2.605, 13.101], [3.151, 10.7, 5.841], [9.218, 6.095, 13.561], [14.04, 6.121, 6.051], [0.387, 11.834, 12.369], [13.639, 0.897, 10.667], [12.269, 2.683, 12.064]], "Sb": [[0.936, 7.916, 4.239], [9.934, 14.081, 9.141], [4.107, 3.1, 4.987], [9.714, 13.801, 12.709], [7.75, 9.326, 10.35], [10.554, 9.643, 4.381], [1.802, 11.437, 3.642], [1.01, 7.606, 10.807], [3.529, 5.816, 4.273], [3.249, 7.853, 12.647], [9.783, 8.014, 6.647], [8.024, 6.041, 3.875], [10.93, 11.855, 7.597], [8.334, 11.452, 4.21], [2.508, 7.097, 8.354], [12.472, 8.05, 7.739], [4.418, 13.253, 10.951], [3.2, 14.043, 3.463], [0.93, 10.485, 10.084], [0.101, 6.763, 1.728]], "Se": [[2.044, 2.82, 1.755], [1.539, 1.3, 11.905], [2.619, 13.211, 9.135], [6.665, 3.271, 5.177], [10.27, 2.196, 13.633], [6.67, 11.373, 0.235], [11.065, 2.491, 5.961], [12.551, 3.415, 2.749], [3.748, 10.848, 12.045], [12.532, 8.66, 12.902], [5.415, 2.31, 2.013], [13.441, 4.131, 13.573], [7.165, 0.469, 12.441], [8.812, 1.368, 3.261], [11.487, 13.211, 4.068], [13.426, 13.865, 7.282], [9.732, 7.551, 10.724], [0.54, 4.083, 9.711], [13.818, 0.186, 0.876], [0.764, 3.587, 5.732], [5.205, 1.874, 8.65], [7.557, 4.271, 11.504], [11.949, 5.927, 4.743], [8.465, 4.265, 8.101], [11.231, 4.442, 10.684], [2.611, 0.306, 5.987], [3.621, 13.664, 0.297], [5.669, 7.18, 6.406], [12.885, 10.68, 1.796], [7.066, 7.407, 13.607], [6.397, 12.137, 9.679], [1.401, 9.701, 7.132], [4.299, 5.275, 9.354], [9.29, 10.825, 12.008], [10.566, 7.479, 1.16], [3.52, 5.348, 13.9], [12.611, 13.023, 11.693], [8.885, 4.613, 1.777], [5.651, 13.306, 3.884], [9.735, 12.814, 0.886]]}}, "run_times": ["melt and quench on a learned NEP in LAMMPS, and an anneal on PET-MAD-S 1.6, 6 runs (97 to 103 atoms): 960 to 1,642 s each on 4 vCPUs (AMD EPYC).", "r²SCAN+rVV10 relaxation in VASP, 6 runs (97 to 103 atoms): 566 to 858 s each on 16 vCPUs (AMD EPYC, Intel Xeon).", "r²SCAN response to a field in VASP, 3 runs (97 to 103 atoms): 2,032 to 3,046 s each on 16 vCPUs (AMD EPYC).", "r²SCAN+rVV10 force constants in VASP, 3 runs (97 to 103 atoms): 485 to 536 s each on 16 vCPUs (AMD EPYC).", "r²SCAN+rVV10 elastic constants in VASP, 6 runs (97 to 103 atoms): 565 to 1,354 s each on 16 vCPUs (AMD EPYC, Intel Xeon).", "HSE06 levels in VASP, 4 runs (97 to 103 atoms): 100 to 177 s each on 16 vCPUs (AMD EPYC, Intel Xeon).", "r²SCAN optical spectrum in VASP, 4 runs (97 to 103 atoms): 397 to 749 s each on 16 vCPUs (AMD EPYC).", "r²SCAN response to a field in VASP, with no result: 67 s on 16 vCPUs (Intel Xeon)."]}